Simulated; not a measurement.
{"formula": "La8IrSn2", "space_group": "C2/m", "property": "magnetic ground state among collinear orders", "method": {"name": "r²SCAN", "program": "dft", "known_error": "On metals with no moment on V to Ni or in an f shell in our tests, it told rightly whether a magnet has a net moment or is an antiferromagnet in 4 of 7, gave moments to 7 of 18 that have no magnetic order, and made weak magnets' moments several times too large. Its competing phases and elements may have used any of our builds. Put on one zero, their energies agreed within 0.13 meV per atom in nine of ten, but about one magnetic run in fifty ended in another state."}, "notes": ["The moments are spins alone, and a site's is that within a sphere whose radius is about 0.4 of its atom's shortest bond.", "A label such as La2 counts that element's sites, in the structure's order.", "The values with spin–orbit coupling rest on a further run, with no atom moved and the spins started along c. All the others leave it out.", "The polarisation is averaged over about 0.1 eV."], "caution": "Some of these results are doubtful; see the notes after them.", "structure": {"cell": {"a": 19.675, "b": 5.465, "c": 6.977, "beta": 109.71}, "sites": [["La", "4i", 0.0873, 0, 0.7492], ["La", "4i", 0.1466, 0, 0.3235], ["La", "4i", 0.2795, 0, 0.8564], ["La", "4i", 0.4916, 0, 0.7721], ["Ir", "2a", 0, 0, 0], ["Sn", "4i", 0.3298, 0, 0.3712]], "relaxed_in": "r²SCAN", "starting_structure": "a calculated one from the Alexandria database"}, "values": {"magnetic_order": "ferromagnetic", "kind_of_order_is_decided_in_this_method": false, "net_moment_μB_per_formula_unit": 0.71, "magnetisation_T": 0.023, "site_moments_μB": {"La2": 0.03, "La3": 0.11}, "spin_polarisation_at_fermi_level_percent": 6, "with_spin_orbit": {"net_spin_moment_μB_per_formula_unit": 0.61}, "without_it_on_the_same_k_points": {"net_spin_moment_μB_per_formula_unit": 0.6}, "list_of_orders": [{"order": "parallel spins", "energy_meV_per_magnetic_atom": 0}, {"order": "no moments", "energy_meV_per_magnetic_atom": 0.8}]}, "ground_state": {"method": "r²SCAN", "program": "dft", "energy_above_hull_meV_per_atom": 64}, "notes_on_the_results": {"notes": ["By their coarse meshes of k-points, the list's energies can be several meV off.", "The magnetic order is undecided, since the lowest states are too close to rank with confidence. One of them has no moments, and the values are for another. DFT often gives a metal weak moments that the real one lacks, so this one's may not be real.", "This is the lowest state found from 11 collinear starts. The list's distances and energies, per magnetic atom, are from rougher runs with fewer k-points, on the structure relaxed from parallel spins. With the full k-points, and relaxed only where that promised a gain, the best other state lies 1.0 meV per magnetic atom higher. The atoms that count as magnetic here are 1/4 of the La."]}}